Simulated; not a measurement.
{"formula": "Sc3S2", "space_group": "R-3m", "property": "phonon spectrum", "method": {"name": "harmonic phonons by finite displacements in r²SCAN", "program": "The DFT code for the forces and phonopy 4.13 for the interpolation, with our own scripts for the force constants and sums", "known_error": "In our tests on crystals that r²SCAN makes magnetic metals, the highest optical frequency at Γ, without any longitudinal shift, was typically 4% from the measured one and at worst 19% (12 crystals), but it gave a stable ferromagnet (hcp Co) a large imaginary mode in two programs."}, "notes": ["The force constants are from frozen waves at 8 distinct wavevectors, on a superlattice that is at least 14 Å across. The softest waves were calculated again with more k-points.", "In its magnetic state the force constants repeat in a cell 2 times the primitive one, in which modes are counted.", "The electrons are smeared by 0.15 eV, which weakens any anomaly that comes from the Fermi surface.", "The modes are counted in a larger cell than the crystal's primitive one, and each wave holds several of the crystal's own. So Γ, the zone's boundary and a wave that doubles the cell are here the larger cell's, and no frequency counts as the crystal's value at one of those.", "The sums over the modes are given whether or not the crystal survives to each temperature, and leave out anharmonicity, thermal expansion, the electrons' part and the spins' part.", "The k-points can move a metal's low modes far: in our tests a denser mesh raised one by half in one metal, and made a large imaginary one real in another.", "The spectrum is that of this magnetic state, and weak moments that the real metal lacks could hide an instability.", "An instability that the Fermi surface causes between the calculated wavevectors could be missed, as could a weak one to a uniform strain.", "The Debye temperature is that of a Debye spectrum with the same mean frequency, and can lie far from the usual one, which rests on the sound waves.", "Wavevectors q are in the reciprocal axes of the conventional cell."], "caution": "Some of these results are doubtful; see the notes after them.", "values": {"has_imaginary_modes": false, "highest_frequency_cm-1": 339, "dispersion_in_the_larger_cell_cm-1": {"(ζ, 0, 0)": {"ζ = 0": [0, 0, 0, 55, 55, 98, 98, 109, 128, 128, 133, 163, 163, 165, 181, 181, 205, 211, 292, 292, 295, 295, 312, 320, 326, 326, 329, 329, 332, 337], "ζ = 3/4": [91, 98, 102, 103, 119, 130, 137, 147, 149, 151, 164, 169, 178, 181, 181, 186, 202, 207, 299, 300, 309, 311, 311, 312, 322, 325, 325, 327, 331, 333], "ζ = 3/2": [124, 131, 139, 142, 148, 151, 154, 159, 163, 165, 175, 183, 190, 196, 198, 204, 205, 218, 293, 297, 301, 302, 321, 322, 324, 324, 335, 336, 336, 339]}, "(ζ, ζ, 0)": {"ζ = 0": [0, 0, 0, 55, 55, 98, 98, 109, 128, 128, 133, 163, 163, 165, 181, 181, 205, 211, 292, 292, 295, 295, 312, 320, 326, 326, 329, 329, 332, 337], "ζ = 1/3*": [120, 125, 134, 144, 154, 154, 159, 159, 171, 172, 182, 184, 195, 198, 213, 213, 220, 220, 305, 305, 308, 308, 328, 328, 329, 332, 332, 332, 332, 333], "ζ = 1/2": [124, 131, 139, 142, 148, 151, 154, 159, 163, 165, 175, 183, 190, 196, 198, 204, 205, 218, 293, 297, 301, 302, 321, 322, 324, 324, 335, 336, 336, 339]}, "(0, 0, ζ)": {"ζ = 0": [0, 0, 0, 55, 55, 98, 98, 109, 128, 128, 133, 163, 163, 165, 181, 181, 205, 211, 292, 292, 295, 295, 312, 320, 326, 326, 329, 329, 332, 337], "ζ = 3/8*": [17, 17, 32, 48, 48, 92, 103, 103, 124, 124, 143, 164, 166, 166, 179, 179, 201, 211, 292, 292, 295, 295, 313, 319, 326, 326, 329, 329, 333, 337], "ζ = 3/4": [34, 34, 34, 34, 64, 64, 113, 113, 114, 114, 151, 161, 172, 172, 174, 174, 198, 210, 292, 292, 295, 295, 315, 318, 326, 326, 329, 329, 335, 336]}}, "density_of_states": {"bin_width_cm-1": 20, "percent_of_modes": [0, 0, 1, 1, 2, 4, 11, 10, 11, 11, 8, 1, 0, 0, 3, 14, 23]}, "mean_frequency_cm-1": 223, "mean_frequency_by_element_cm-1": {"Sc": 185, "S": 279}, "debye_temperature_of_the_mean_frequency_K": 427, "widest_gap_cm-1": 65, "branch_groups": [{"branches": 18, "range_cm-1": [0, 227], "kinetic_energy_percent": {"Sc": 85, "S": 15}}, {"branches": 12, "range_cm-1": [292, 339], "kinetic_energy_percent": {"S": 78, "Sc": 22}}], "zero_point_energy_meV_per_atom": 41.4, "vibrational_free_energy_meV_per_atom": {"50 K": 41, "100 K": 39, "200 K": 26, "298 K": 4, "600 K": -108, "1000 K": -314}, "vibrational_entropy_J_per_K_mol_atoms": {"50 K": 1.3, "100 K": 6.7, "200 K": 17.9, "298 K": 26.5, "600 K": 42.9, "1000 K": 55.5}, "isochoric_heat_capacity_J_per_K_mol_atoms": {"50 K": 3.9, "100 K": 12.0, "200 K": 19.9, "298 K": 22.4, "600 K": 24.3, "1000 K": 24.7}, "isochoric_specific_heat_at_298_K_J_per_g_K": 0.564, "mean_on_site_force_constant_N_per_m": {"Sc": 102, "S": 158}, "rms_displacement_along_one_axis_at_298_K_Å": {"Sc": 0.086, "S": 0.077}, "rms_displacement_along_one_axis_at_0_K_Å": {"Sc": 0.048, "S": 0.047}, "rms_displacement_by_axis_at_298_K_Å": {"Sc": {"c": 0.083, "perpendicular to c": 0.087}, "S": {"c": 0.08, "perpendicular to c": 0.076}}}, "structure": {"cell": {"a": 3.587, "c": 26.326}, "sites": [["Sc", "3a", 0, 0, 0], ["Sc", "6c", 0, 0, 0.2157], ["S", "6c", 0, 0, 0.392]], "relaxed_in": "r²SCAN", "starting_structure": "a calculated one from the Alexandria database"}, "ground_state": {"method": "r²SCAN", "program": "dft", "energy_above_hull_meV_per_atom": 8, "magnetic_order": "ferromagnetic"}, "notes_on_the_results": {"notes": ["Those differ slightly, which adds to the error of any difference between the runs, and can by itself fail a check.", "At Γ the optical modes are at 55 (×2), 98 (×2), 109, 128 (×2), 133, 163 (×2), 165, 181 (×2), 205, 211, 292 (×2), 295 (×2), 312, 320, 326 (×2), 329 (×2), 332 and 337 cm⁻¹.", "On the zone's boundary, where a wave doubles the cell, the lowest mode at each point is 34 cm⁻¹ at q = (0, 0, 3/4), 124 cm⁻¹ at q = (1/2, 0, 1/2) and 128 cm⁻¹ at q = (0, 1/2, 1/4). The softest has 67% of its kinetic energy on Sc and 33% on S, and moves the atoms mostly perpendicular to c.", "The forces are those of its calculated ferromagnetic order at 0 K.", "The dispersion's lines are in the reciprocal axes of the conventional cell, and run from Γ up to the wave that doubles the cell in which modes are counted, so each point also has the modes that are folded onto it. A point with * is interpolated, which is least sure for the lowest branches, and can make a real mode imaginary.", "The remaining notes are on the crystal's structure and ground state.", "DFT often gives a metal weak moments that the real one lacks, so this one's may not be real."]}, "run_times": {"this_property": ["r²SCAN single point, 77 runs (spin-polarised): from 19 s (10 atoms, 512 k-points) to 42 min (40 atoms, 128 k-points) on 16 vCPUs, summing to 19 h.", "r²SCAN single point, with its SCF unconverged, 10 runs (20 atoms, 784 k-points, spin-polarised): 76 min to 4.1 h each on 16 vCPUs, summing to 25 h.", "r²SCAN single point, 5 runs (20 atoms, 784 k-points, spin-polarised): 82 min to 3.1 h each on 32 vCPUs, summing to 12 h.", "phonopy, phonon spectrum and thermal properties from given force constants (10 atoms): 2 s on 4 vCPUs (AMD EPYC).", "phonopy, phonon density of states from given force constants (10 atoms): 2 s on 4 vCPUs (AMD EPYC).", "phonopy, phonon dispersion from given force constants (10 atoms): 2 s on 4 vCPUs (AMD EPYC).", "Together these used 1109 vCPU-hours."]}}